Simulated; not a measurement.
{"formula": "InAlAs2", "space_group": "R3m", "property": "band gap under pressure", "method": {"name": "r²SCAN+rVV10, from cells of slightly less and more volume with the shape and atoms relaxed, at 0 K", "program": "dft", "known_error": "In our tests of r²SCAN on nine mostly stiff crystals without moments, the gap's dE/d ln V was on average 1.0 eV from the measured one and its dE/dP 7 meV per GPa, though a soft crystal's error per GPa can be many times that."}, "caution": "The crystal's structure or ground state is in some doubt; see the notes after the results.", "values": {"gap_slope_with_pressure_meV_per_GPa": 88.7, "gap_slope_with_log_volume_eV": -6.02, "least_direct_gap_slope_with_log_volume_eV": -6.02, "hydrostatic_bulk_modulus_GPa": 67.8}, "structure": {"cell": {"a": 4.149, "c": 20.368}, "sites": [["In", "3a", 0, 0, 0], ["Al", "3a", 0, 0, 0.4989], ["As", "3a", 0, 0, 0.1293], ["As", "3a", 0, 0, 0.6186]], "relaxed_in": "r²SCAN+rVV10", "starting_structure": "a guess, made by putting other elements into another crystal's structure, and relaxing or resizing it with learned potentials"}, "ground_state": {"method": "r²SCAN+rVV10", "program": "dft", "energy_above_hull_meV_per_atom": 25, "band_gap_eV": 1.1, "magnetic_order": "none"}, "notes_on_the_results": {"notes": ["With 2% less and more volume (steps of 0.02 in ln V), and the shape and atoms relaxed, the pressure changes by +1.42 and −1.30 GPa, which is a bulk modulus of 67.8 GPa. Each 1% of volume changes a by 0.34% and c by 0.32%.", "The r²SCAN+rVV10 gap changes by +121 meV when squeezed and by −120 meV when stretched, so dE/d ln V is −6.02 eV and dE/dP is 88.7 meV per GPa.", "The gap stays direct, so the least direct gap has nearly the same slope.", "The remaining notes are on the crystal's structure and ground state.", "The crystal lies 25 meV per atom above another structure of this formula, one from Alexandria in space group I-42d.", "At its size, the gap in r²SCAN+rVV10 is typically 20 to 40% too narrow, by our tests, and can be under half the real one."]}, "run_times": {"this_property": ["r²SCAN+rVV10 relaxation in a fixed cell, 5 runs (4 atoms, 392 k-points): from 10 s (2 steps) to 18 s (3 steps) on 4 vCPUs (AMD EPYC), summing to 74 s.", "r²SCAN+rVV10 single point with band energies, 3 runs (4 atoms, bands at 39 k-points): from 6 s (108 k-points) to 7 s (256 k-points) on 4 vCPUs (AMD EPYC), summing to 19 s.", "Together these used 6.2 vCPU-minutes."]}}